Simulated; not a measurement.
{"formula": "MnS", "space_group": "Fm-3m", "property": "dielectric response", "method": {"name": "r²SCAN finite displacements for the vibrations and the Born charges, by forces and Berry phases, and HSE06 perturbation theory for the electronic permittivity, at 0 K, in its magnetic order and averaged over that order's domains", "program": "dft", "known_error": "In our tests of this method on magnetic insulators in which HSE06 gave a value, most of them with a U, the electronic permittivity was typically 5% from the measured one (12 crystals, whose mean errors reached 10%), and the static one typically 7% (15, many measured at room temperature, whose mean errors reached 21%)."}, "notes": ["The indices and the reflectance, at normal incidence, hold well below the gap and above the vibrations, and the polarisability is by Clausius and Mossotti's relation.", "The listed frequencies are harmonic, at Γ and transverse, with each degenerate set given once. Stability away from Γ wasn't calculated.", "The remaining notes are on the crystal's structure and ground state.", "A real form can lie above another if it is made at high pressure or temperature. DFT can also misrank two forms, as r²SCAN puts rutile above anatase, and hcp Co above bcc.", "The competing phase MnS in space group F-43m has its ions in tetrahedra, and isn't the usual form, which is rock salt.", "r²SCAN can choose the wrong magnetic order, or give one to a crystal that really has none."], "caution": "Some of these results are doubtful; see the notes after them.", "values": {"static_permittivity": 22.6, "electronic_permittivity": 7.02, "ionic_permittivity": 15.5, "refractive_index": 2.65, "principal_refractive_indices": [2.649, 2.649, 2.649], "birefringence": 0.0, "reflectance_below_the_gap": 0.204, "electronic_polarisability_Å3_per_formula_unit": 5.5, "static_permittivity_tensor": [[22.6, 0, 0], [0, 22.6, 0], [0, 0, 22.6]], "electronic_permittivity_tensor": [[7.02, 0, 0], [0, 7.02, 0], [0, 0, 7.02]], "born_charges_e": [{"site": "Mn", "mean": 2.63}, {"site": "S", "mean": -2.63}], "infrared_active_frequencies_cm-1": [177], "permittivity_that_each_adds": [15.5], "other_optical_frequencies_cm-1": [], "highest_polar_longitudinal_frequency_cm-1": 318}, "measured": ["The measured static permittivity is 20, from infrared reflectance, on a pressed powder (Huffman and Wild, Physical Review, 1967).", "The measured electronic permittivity is 6.8, from infrared reflectance, on a pressed powder (Huffman and Wild, Physical Review, 1967).", "The measured refractive index is 2.73, for light of 671 nm (assessed by Fleischer et al., U.S. Geological Survey Bulletin 1627, 1984).", "A static permittivity can change greatly with temperature where a phonon is soft.", "An index that is measured with visible or near-infrared light lies above its long-wavelength limit, and the more so the nearer the light is to the gap.", "Measured: electronic permittivity 6.2 (α).", "Measured: highest zone-centre phonon 185 cm⁻¹ (rock salt, infrared reflectance).", "Measured: refractive index 2.7 (at 589 nm, 6-coordinate polymorph).", "Measured: static permittivity 20 (α)."], "structure": {"cell": {"a": 5.168}, "sites": [["Mn", "4a", 0, 0, 0], ["S", "4b", 0.5, 0.5, 0.5]], "relaxed_in": "r²SCAN", "starting_structure": "a measured one from the Crystallography Open Database"}, "ground_state": {"method": "r²SCAN", "program": "dft", "energy_above_hull_meV_per_atom": 45, "magnetic_order": "antiferromagnetic"}, "notes_on_the_results": {"notes": ["Perturbation theory here doesn't take r²SCAN with spin, so the electronic permittivity is HSE06's, on the same structure. The field's k-mesh was a little too coarse. So HSE06's response is corrected by half of the change that PBEsol+U shows from that mesh to a converged one, since HSE06's electronic permittivity changed by about that share in our tests. Uncorrected, the mean electronic permittivity is 6.84.", "The ions' part of the static permittivity comes from the vibration at 177 cm⁻¹, whose kinetic energy is 63% S and 37% Mn.", "The structure's symmetry forbids piezoelectricity.", "For comparison, the crystal was relaxed again and calculated wholly in PBEsol, with a U of 3.9 eV on Mn. Its volume there is 1.5% larger. That gives a mean electronic permittivity of 7.84 and a static one of 21.6, with the lowest vibration at 184 cm⁻¹. That relaxation, and any run in PBEsol with phonons or Berry phases, count in this record's times, but not in its values.", "The remaining notes are on the crystal's structure and ground state.", "The crystal lies 45 meV per atom above another structure of this formula, a measured one (COD 9008854) in space group F-43m.", "In its magnetic order, a distortion strains the crystal by up to 0.4%, which is averaged out in the structure that is given.", "Without a U, the gap in r²SCAN of a compound with moments on an open d shell can be several times too narrow."]}, "run_times": {"this_property": ["r²SCAN finite-difference Γ-point phonons with their ground state (4 atoms, 242 k-points, spin-polarised): 24 s on 16 vCPUs (AMD EPYC).", "r²SCAN single point with Berry-phase polarisation, 3 runs (4 atoms, 8×8×8 k-mesh, spin-polarised): 20 to 48 s each on 4 vCPUs (AMD EPYC), summing to 1.9 min.", "HSE06 single point (4 atoms, 64 k-points, spin-polarised): 9 s on 16 vCPUs (AMD EPYC).", "HSE06 DFPT permittivity and Born charges with their ground state (4 atoms, 64 k-points, spin-polarised): 86 s on 16 vCPUs (AMD EPYC).", "PBEsol+U single point, 3 runs (4 atoms, spin-polarised): from 5 s (196 k-points) to 7 s (500 k-points) on 4 vCPUs (AMD EPYC), summing to 19 s.", "PBEsol+U single point with band energies, 4 runs (4 atoms, 500 k-points, spin-polarised): from 5 s (bands at 8 k-points) to 10 s (bands at 99 k-points) on 4 vCPUs (AMD EPYC), summing to 31 s.", "PBEsol+U DFPT permittivity and Born charges with their ground state (4 atoms, 64 k-points, spin-polarised): 12 s on 4 vCPUs (AMD EPYC).", "PBEsol+U DFPT permittivity and Born charges with their ground state (4 atoms, 242 k-points, 1,936-point k-mesh for the field's response in a reduced basis, 3,872-point k-mesh for the sum of the electric susceptibility, spin-polarised): 1.7 min on 16 vCPUs (AMD EPYC).", "PBEsol+U relaxation (4 atoms, 196 k-points, spin-polarised, 5 steps): 8 s on 4 vCPUs (AMD EPYC).", "PBEsol+U DFPT Γ-point phonons, permittivity and Born charges with their ground state (4 atoms, 242 k-points, 1,936-point k-mesh for the field's response in a reduced basis, 3,872-point k-mesh for the sum of the electric susceptibility, spin-polarised): 3.1 min on 16 vCPUs (AMD EPYC).", "Together these used 2.0 vCPU-hours."]}}